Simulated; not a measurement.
{"material": "amorphous Nb₀.₆Hf₀.₄O₁.₄N₀.₆ on GaN", "family": "amorphous insulators on GaN and silicon carbide", "design": {"channel": "GaN", "host": "Nb", "guest": "Hf", "share": 0.4, "nitrogen": 0.3}, "what": "one periodic stack of amorphous Nb₀.₆Hf₀.₄O₁.₄N₀.₆ and GaN(0001), with two interfaces", "formula": "Ga120Hf14Nb21H18N143O55", "method": "Quenched from the melt with the learned potential PET-MAD, and partly relaxed in r²SCAN with the channel's inner planes held. The barriers use this stack's line-up, HSE06 edges for the channel, and dielectric-dependent PBE0 edges for the vibrating glass. The channel is two mirrored halves, whose backs are capped with hydrogen and face each other across a gap.", "check_against_measurements": {"summary": "Barriers for holes were compared with 18 photoemission values from three groups, mostly of simple oxides on GaN. A change of insulator within one group's values was 0.63 eV off, against 1.03 eV for predicting no change, but among the metal oxides alone it was hardly better than predicting no change. Barriers for electrons failed the same check (1.6 eV off, no better than no change), and oxynitrides, the interface's own dipole and the other properties are unchecked.", "properties": {"barrier for holes": {"bar": "missed, with an error in a change of 0.63 eV, where 0.5 was allowed and predicting no change gives 1.03", "least_change_taken_as_resolved": "0.65 eV"}}, "failed": {"barrier for electrons": "an error in a change of 1.63 eV, against a bar of 0.50 and 1.60 for predicting no change"}}, "known_limit": "Against 12 measured cases on GaN and SiC, ten of this method's conduction edges were within about 0.8 eV, as often high as low. MgO's was about 3 eV too low, and that of an oxide of Al and Ti 1.5 eV too high. So a change in the barrier for electrons between insulators was no better than predicting none.", "caveats": ["By our own rule, a cell is partly crystallised if its cations' strongest Bragg peak is over half a perfect crystal's. Glassy ones have 0.15 to 0.4 of it, and some lie between.", "The hybrid's gaps of these glasses can miss those of real films by about 2 eV either way. Silica's is 9.9 eV against a measured 8.9 (Afanas'ev and Stesmans, 2000), and MgO's barriers on GaN are 2.3 eV for holes and 0.1 for electrons, against a measured 1.2 and 2.8 (Supardan and colleagues, 2019)."], "quench_ps": 13.8, "partly_crystallised": false, "strongest_bragg_peak_of_the_cations": 0.323, "barriers_ev": {"electrons": 0.18, "holes": 0.072}, "r2scan_gap_at_one_k_point_ev": 2.341, "largest_force_left_ev_angstrom": 0.101, "structure_from_learned_potential": {"lattice_angstrom": [[9.567, 5.524, 0.0], [-9.567, 5.524, 0.0], [0.0, 0.0, 46.867]], "sites_fractional": [["Ga", 0.0026, 0.5035, 0.5972], ["Ga", 0.1663, 0.8296, 0.5998], ["Ga", 0.0012, 0.0005, 0.597], ["Ga", 0.1672, 0.3345, 0.5956], ["Ga", 0.3365, 0.6684, 0.5977], ["Ga", 0.3355, 0.1686, 0.5991], ["Ga", 0.4993, 0.5008, 0.599], ["Ga", 0.6683, 0.8375, 0.597], ["Ga", 0.5017, 0.0024, 0.5983], ["Ga", 0.6699, 0.3378, 0.6002], ["Ga", 0.8365, 0.6675, 0.5996], ["Ga", 0.8381, 0.1718, 0.5992], ["N", 0.1694, 0.6681, 0.5842], ["N", 0.3327, 0.9999, 0.5854], ["N", 0.1681, 0.1659, 0.5843], ["N", 0.3368, 0.5026, 0.5842], ["N", 0.5031, 0.8377, 0.5843], ["N", 0.5017, 0.3351, 0.5853], ["N", 0.6678, 0.6681, 0.5861], ["N", 0.8368, 0.0042, 0.5843], ["N", 0.6695, 0.1703, 0.5861], ["N", 0.834, 0.5008, 0.5847], ["N", 0.0011, 0.8332, 0.5852], ["N", 0.0008, 0.3361, 0.5838], ["Ga", 0.167, 0.6671, 0.543], ["Ga", 0.3329, 0.9998, 0.5437], ["Ga", 0.1672, 0.1661, 0.5428], ["Ga", 0.3346, 0.501, 0.5428], ["Ga", 0.5003, 0.8342, 0.5429], ["Ga", 0.5004, 0.3335, 0.5436], ["Ga", 0.6669, 0.6665, 0.5437], ["Ga", 0.834, 0.0011, 0.5429], ["Ga", 0.6672, 0.1675, 0.5439], ["Ga", 0.833, 0.4997, 0.5433], ["Ga", 0.0002, 0.8327, 0.5434], ["Ga", 0.9995, 0.3335, 0.5427], ["N", 0.0, 0.5, 0.5296], ["N", 0.1667, 0.8333, 0.5296], ["N", 0.0, 0.0, 0.5296], ["N", 0.1667, 0.3333, 0.5296], ["N", 0.3333, 0.6667, 0.5296], ["N", 0.3333, 0.1667, 0.5296], ["N", 0.5, 0.5, 0.5296], ["N", 0.6667, 0.8333, 0.5296], ["N", 0.5, 0.0, 0.5296], ["N", 0.6667, 0.3333, 0.5296], ["N", 0.8333, 0.6667, 0.5296], ["N", 0.8333, 0.1667, 0.5296], ["Ga", 0.0, 0.5, 0.4878], ["Ga", 0.1667, 0.8333, 0.4878], ["Ga", 0.0, 0.0, 0.4878], ["Ga", 0.1667, 0.3333, 0.4878], ["Ga", 0.3333, 0.6667, 0.4878], ["Ga", 0.3333, 0.1667, 0.4878], ["Ga", 0.5, 0.5, 0.4878], ["Ga", 0.6667, 0.8333, 0.4878], ["Ga", 0.5, 0.0, 0.4878], ["Ga", 0.6667, 0.3333, 0.4878], ["Ga", 0.8333, 0.6667, 0.4878], ["Ga", 0.8333, 0.1667, 0.4878], ["N", 0.1667, 0.6667, 0.4742], ["N", 0.3333, 1.0, 0.4742], ["N", 0.1667, 0.1667, 0.4742], ["N", 0.3333, 0.5, 0.4742], ["N", 0.5, 0.8333, 0.4742], ["N", 0.5, 0.3333, 0.4742], ["N", 0.6667, 0.6667, 0.4742], ["N", 0.8333, 1.0, 0.4742], ["N", 0.6667, 0.1667, 0.4742], ["N", 0.8333, 0.5, 0.4742], ["N", 0.0, 0.8333, 0.4742], ["N", 1.0, 0.3333, 0.4742], ["Ga", 0.1667, 0.6667, 0.4324], ["Ga", 0.3333, 1.0, 0.4324], ["Ga", 0.1667, 0.1667, 0.4324], ["Ga", 0.3333, 0.5, 0.4324], ["Ga", 0.5, 0.8333, 0.4324], ["Ga", 0.5, 0.3333, 0.4324], ["Ga", 0.6667, 0.6667, 0.4324], ["Ga", 0.8333, 1.0, 0.4324], ["Ga", 0.6667, 0.1667, 0.4324], ["Ga", 0.8333, 0.5, 0.4324], ["Ga", 0.0, 0.8333, 0.4324], ["Ga", 1.0, 0.3333, 0.4324], ["N", 0.0, 0.5, 0.4188], ["N", 0.1667, 0.8333, 0.4188], ["N", 0.0, 0.0, 0.4188], ["N", 0.1667, 0.3333, 0.4188], ["N", 0.3333, 0.6667, 0.4188], ["N", 0.3333, 0.1667, 0.4188], ["N", 0.5, 0.5, 0.4188], ["N", 0.6667, 0.8333, 0.4188], ["N", 0.5, 0.0, 0.4188], ["N", 0.6667, 0.3333, 0.4188], ["N", 0.8333, 0.6667, 0.4188], ["N", 0.8333, 0.1667, 0.4188], ["Ga", 0.0, 0.5, 0.377], ["Ga", 0.1667, 0.8333, 0.377], ["Ga", 0.0, 0.0, 0.377], ["Ga", 0.1667, 0.3333, 0.377], ["Ga", 0.3333, 0.6667, 0.377], ["Ga", 0.3333, 0.1667, 0.377], ["Ga", 0.5, 0.5, 0.377], ["Ga", 0.6667, 0.8333, 0.377], ["Ga", 0.5, 0.0, 0.377], ["Ga", 0.6667, 0.3333, 0.377], ["Ga", 0.8333, 0.6667, 0.377], ["Ga", 0.8333, 0.1667, 0.377], ["N", 0.1667, 0.6667, 0.3633], ["N", 0.3333, 1.0, 0.3633], ["N", 0.1667, 0.1667, 0.3633], ["N", 0.3333, 0.5, 0.3633], ["N", 0.5, 0.8333, 0.3633], ["N", 0.5, 0.3333, 0.3633], ["N", 0.6667, 0.6667, 0.3633], ["N", 0.8333, 1.0, 0.3633], ["N", 0.6667, 0.1667, 0.3633], ["N", 0.8333, 0.5, 0.3633], ["N", 0.0, 0.8333, 0.3633], ["N", 1.0, 0.3333, 0.3633], ["H", 0.3333, 1.0, 0.3416], ["H", 0.1667, 0.1667, 0.3416], ["H", 0.3333, 0.5, 0.3416], ["H", 0.5, 0.8333, 0.3416], ["H", 0.6667, 0.6667, 0.3416], ["H", 0.6667, 0.1667, 0.3416], ["H", 0.8333, 0.5, 0.3416], ["H", 0.0, 0.8333, 0.3416], ["H", 1.0, 0.3333, 0.3416], ["Ga", 0.9949, 0.4981, 0.9998], ["Ga", 0.1625, 0.8319, 0.9982], ["Ga", 0.9949, 0.9972, 0.0002], ["Ga", 0.1601, 0.3326, 0.0026], ["Ga", 0.3279, 0.6635, 0.0007], ["Ga", 0.3275, 0.1673, 0.9997], ["Ga", 0.4955, 0.4975, 0.0004], ["Ga", 0.6613, 0.8323, 0.0007], ["Ga", 0.4925, 0.9958, 0.0006], ["Ga", 0.6624, 0.332, 0.9997], ["Ga", 0.8269, 0.6638, 0.9982], ["Ga", 0.8258, 0.1647, 0.0003], ["N", 0.1598, 0.6658, 0.0134], ["N", 0.3272, 0.9995, 0.0127], ["N", 0.1603, 0.1642, 0.014], ["N", 0.3303, 0.4985, 0.0143], ["N", 0.495, 0.831, 0.0144], ["N", 0.4948, 0.3306, 0.0136], ["N", 0.6619, 0.6648, 0.0131], ["N", 0.8305, 0.0002, 0.0137], ["N", 0.6588, 0.1639, 0.0138], ["N", 0.8294, 0.5008, 0.0134], ["N", 0.9951, 0.8289, 0.0125], ["N", 0.9924, 0.3304, 0.014], ["Ga", 0.1655, 0.6668, 0.0551], ["Ga", 0.3324, 0.9998, 0.055], ["Ga", 0.166, 0.1659, 0.0556], ["Ga", 0.3337, 0.5005, 0.0558], ["Ga", 0.4995, 0.8331, 0.0556], ["Ga", 0.4996, 0.3328, 0.0553], ["Ga", 0.6666, 0.6664, 0.0551], ["Ga", 0.8335, 0.0004, 0.0554], ["Ga", 0.6656, 0.1665, 0.0554], ["Ga", 0.8331, 0.5007, 0.055], ["Ga", 0.9995, 0.8321, 0.0547], ["Ga", 0.9986, 0.3331, 0.0557], ["N", 0.0, 0.5, 0.0691], ["N", 0.1667, 0.8333, 0.0691], ["N", 0.0, 0.0, 0.0691], ["N", 0.1667, 0.3333, 0.0691], ["N", 0.3333, 0.6667, 0.0691], ["N", 0.3333, 0.1667, 0.0691], ["N", 0.5, 0.5, 0.0691], ["N", 0.6667, 0.8333, 0.0691], ["N", 0.5, 0.0, 0.0691], ["N", 0.6667, 0.3333, 0.0691], ["N", 0.8333, 0.6667, 0.0691], ["N", 0.8333, 0.1667, 0.0691], ["Ga", 0.0, 0.5, 0.1108], ["Ga", 0.1667, 0.8333, 0.1108], ["Ga", 0.0, 0.0, 0.1108], ["Ga", 0.1667, 0.3333, 0.1108], ["Ga", 0.3333, 0.6667, 0.1108], ["Ga", 0.3333, 0.1667, 0.1108], ["Ga", 0.5, 0.5, 0.1108], ["Ga", 0.6667, 0.8333, 0.1108], ["Ga", 0.5, 0.0, 0.1108], ["Ga", 0.6667, 0.3333, 0.1108], ["Ga", 0.8333, 0.6667, 0.1108], ["Ga", 0.8333, 0.1667, 0.1108], ["N", 0.1667, 0.6667, 0.1245], ["N", 0.3333, 1.0, 0.1245], ["N", 0.1667, 0.1667, 0.1245], ["N", 0.3333, 0.5, 0.1245], ["N", 0.5, 0.8333, 0.1245], ["N", 0.5, 0.3333, 0.1245], ["N", 0.6667, 0.6667, 0.1245], ["N", 0.8333, 1.0, 0.1245], ["N", 0.6667, 0.1667, 0.1245], ["N", 0.8333, 0.5, 0.1245], ["N", 0.0, 0.8333, 0.1245], ["N", 1.0, 0.3333, 0.1245], ["Ga", 0.1667, 0.6667, 0.1662], ["Ga", 0.3333, 1.0, 0.1662], ["Ga", 0.1667, 0.1667, 0.1662], ["Ga", 0.3333, 0.5, 0.1662], ["Ga", 0.5, 0.8333, 0.1662], ["Ga", 0.5, 0.3333, 0.1662], ["Ga", 0.6667, 0.6667, 0.1662], ["Ga", 0.8333, 1.0, 0.1662], ["Ga", 0.6667, 0.1667, 0.1662], ["Ga", 0.8333, 0.5, 0.1662], ["Ga", 0.0, 0.8333, 0.1662], ["Ga", 1.0, 0.3333, 0.1662], ["N", 0.0, 0.5, 0.1799], ["N", 0.1667, 0.8333, 0.1799], ["N", 0.0, 0.0, 0.1799], ["N", 0.1667, 0.3333, 0.1799], ["N", 0.3333, 0.6667, 0.1799], ["N", 0.3333, 0.1667, 0.1799], ["N", 0.5, 0.5, 0.1799], ["N", 0.6667, 0.8333, 0.1799], ["N", 0.5, 0.0, 0.1799], ["N", 0.6667, 0.3333, 0.1799], ["N", 0.8333, 0.6667, 0.1799], ["N", 0.8333, 0.1667, 0.1799], ["Ga", 0.0, 0.5, 0.2217], ["Ga", 0.1667, 0.8333, 0.2217], ["Ga", 0.0, 0.0, 0.2217], ["Ga", 0.1667, 0.3333, 0.2217], ["Ga", 0.3333, 0.6667, 0.2217], ["Ga", 0.3333, 0.1667, 0.2217], ["Ga", 0.5, 0.5, 0.2217], ["Ga", 0.6667, 0.8333, 0.2217], ["Ga", 0.5, 0.0, 0.2217], ["Ga", 0.6667, 0.3333, 0.2217], ["Ga", 0.8333, 0.6667, 0.2217], ["Ga", 0.8333, 0.1667, 0.2217], ["N", 0.1667, 0.6667, 0.2353], ["N", 0.3333, 1.0, 0.2353], ["N", 0.1667, 0.1667, 0.2353], ["N", 0.3333, 0.5, 0.2353], ["N", 0.5, 0.8333, 0.2353], ["N", 0.5, 0.3333, 0.2353], ["N", 0.6667, 0.6667, 0.2353], ["N", 0.8333, 1.0, 0.2353], ["N", 0.6667, 0.1667, 0.2353], ["N", 0.8333, 0.5, 0.2353], ["N", 0.0, 0.8333, 0.2353], ["N", 1.0, 0.3333, 0.2353], ["H", 0.3333, 1.0, 0.2571], ["H", 0.1667, 0.1667, 0.2571], ["H", 0.3333, 0.5, 0.2571], ["H", 0.5, 0.8333, 0.2571], ["H", 0.6667, 0.6667, 0.2571], ["H", 0.6667, 0.1667, 0.2571], ["H", 0.8333, 0.5, 0.2571], ["H", 0.0, 0.8333, 0.2571], ["H", 1.0, 0.3333, 0.2571], ["N", 0.6812, 0.3593, 0.9599], ["Nb", 0.3075, 0.6315, 0.7116], ["Nb", 0.1005, 0.8949, 0.7293], ["O", 0.1692, 0.3456, 0.9628], ["Nb", 0.12, 0.2375, 0.7146], ["O", 0.1746, 0.6438, 0.6839], ["Hf", 0.1609, 0.0148, 0.9341], ["N", 0.4239, 0.8204, 0.7013], ["O", 0.7761, 0.7966, 0.8304], ["O", 0.2409, 0.6357, 0.8048], ["N", 0.3309, 0.4793, 0.9071], ["O", 0.7863, 0.0911, 0.7409], ["O", 0.9881, 0.9406, 0.9074], ["Hf", 0.9829, 0.6289, 0.6689], ["Nb", 0.3025, 0.7872, 0.9372], ["O", 0.6437, 0.167, 0.9155], ["N", 0.6558, 0.3452, 0.6413], ["N", 0.1674, 0.3169, 0.8575], ["Hf", 0.8155, 0.835, 0.9339], ["N", 0.5349, 0.9134, 0.8113], ["O", 0.4831, 0.8268, 0.9149], ["Nb", 0.4477, 0.4197, 0.724], ["N", 0.0146, 0.0192, 0.7348], ["Hf", 0.496, 0.6772, 0.8908], ["N", 0.4773, 0.6298, 0.801], ["N", 0.33, 0.1728, 0.6402], ["O", 0.9249, 0.4253, 0.6877], ["O", 0.7878, 0.5562, 0.6934], ["O", 0.6969, 0.8771, 0.6361], ["Nb", 0.6448, 0.9898, 0.9405], ["O", 0.7658, 0.6218, 0.784], ["O", 0.3937, 0.2064, 0.8645], ["Nb", 0.4902, 0.1615, 0.8953], ["O", 0.7428, 0.8923, 0.7747], ["N", 0.1748, 0.1553, 0.6861], ["O", 0.4839, 0.3568, 0.6881], ["O", 0.9469, 0.2027, 0.6931], ["O", 0.9939, 0.9907, 0.6389], ["O", 0.8247, 0.411, 0.7431], ["Hf", 0.9809, 0.2932, 0.8311], ["O", 0.3094, 0.6216, 0.8608], ["N", 0.8301, 0.6399, 0.6397], ["Hf", 0.1663, 0.9912, 0.6603], ["O", 0.3336, 0.0147, 0.9113], ["O", 0.5707, 0.1235, 0.7564], ["O", 0.0464, 0.8281, 0.6903], ["O", 0.9719, 0.4647, 0.961], ["O", 0.7867, 0.1598, 0.9606], ["O", 0.3364, 0.0008, 0.6832], ["Nb", 0.8468, 0.3456, 0.9341], ["O", 0.6561, 0.6762, 0.9104], ["Nb", 0.417, 0.7578, 0.7883], ["Nb", 0.1035, 0.4563, 0.776], ["Nb", 0.6715, 0.5071, 0.6593], ["N", 0.8697, 0.1806, 0.6397], ["Nb", 0.3195, 0.3209, 0.8776], ["O", 0.1793, 0.6641, 0.9085], ["O", 0.4827, 0.4729, 0.9601], ["N", 0.3029, 0.6669, 0.9616], ["O", 0.9484, 0.4038, 0.7966], ["O", 0.8014, 0.6673, 0.9576], ["O", 0.5023, 0.3329, 0.911], ["O", 0.9937, 0.9743, 0.9606], ["Hf", 0.511, 0.1663, 0.6638], ["O", 0.4518, 0.4994, 0.8548], ["O", 0.2801, 0.2996, 0.742], ["N", 0.1806, 0.3425, 0.6355], ["Nb", 0.8416, 0.0109, 0.6566], ["Hf", 0.8176, 0.2706, 0.7179], ["Nb", 0.3036, 0.3281, 0.6598], ["Hf", 0.9782, 0.1335, 0.8956], ["Nb", 0.4708, 0.0018, 0.7244], ["O", 0.4633, 0.5952, 0.7195], ["O", 0.0122, 0.4457, 0.8552], ["Hf", 0.8063, 0.5792, 0.7438], ["O", 0.7889, 0.9968, 0.913], ["N", 0.6799, 0.8662, 0.9609], ["Hf", 0.3332, 0.8204, 0.66], ["O", 0.2978, 0.1763, 0.96], ["O", 0.0074, 0.5046, 0.6369], ["O", 0.2975, 0.9783, 0.7378], ["N", 0.6109, 0.1511, 0.6998], ["O", 0.5878, 0.4411, 0.7456], ["N", 0.1636, 0.3701, 0.803], ["N", 0.9795, 0.3079, 0.9104], ["Nb", 0.8187, 0.9253, 0.7329], ["O", 0.3605, 0.6956, 0.6359], ["O", 0.5003, 0.8718, 0.7545], ["Nb", 0.659, 0.0107, 0.8463], ["Nb", 0.3082, 0.3576, 0.9407], ["O", 0.8702, 0.1152, 0.8587], ["Hf", 0.6708, 0.0466, 0.7777], ["Nb", 0.6775, 0.4825, 0.9343], ["O", 0.7663, 0.7403, 0.7313], ["Nb", 0.6941, 0.7277, 0.7986], ["O", 0.1815, 0.8576, 0.9571], ["O", 0.4801, 0.9692, 0.9603], ["O", 0.6009, 0.8426, 0.8635], ["O", 0.5679, 0.0929, 0.8627], ["O", 0.7754, 0.9334, 0.6933], ["O", 0.4935, 0.4881, 0.6402], ["Hf", 0.029, 0.3617, 0.6614], ["O", 0.4918, 0.0079, 0.6387], ["N", 0.0156, 0.7332, 0.7473], ["N", 0.2279, 0.4173, 0.6918], ["N", 0.1577, 0.8159, 0.6404], ["Hf", 0.1345, 0.4867, 0.8893], ["N", 0.1982, 0.1983, 0.9099], ["O", 0.0397, 0.3395, 0.7429], ["Nb", 0.3143, 0.5133, 0.8302], ["N", 0.8099, 0.4696, 0.9118], ["O", 0.7803, 0.1449, 0.813], ["O", 0.2509, 0.6242, 0.7495]]}, "structure_after_r2scan": {"lattice_angstrom": [[9.567, 5.524, 0.0], [-9.567, 5.524, 0.0], [0.0, 0.0, 46.867]], "sites_fractional": [["Ga", 0.0036, 0.5041, 0.5973], ["Ga", 0.1676, 0.8301, 0.6003], ["Ga", 0.002, 0.0005, 0.5972], ["Ga", 0.169, 0.3356, 0.5963], ["Ga", 0.3379, 0.6694, 0.5979], ["Ga", 0.3367, 0.1698, 0.5993], ["Ga", 0.5006, 0.5015, 0.5992], ["Ga", 0.6693, 0.8379, 0.5976], ["Ga", 0.5027, 0.0031, 0.5984], ["Ga", 0.6708, 0.3384, 0.6002], ["Ga", 0.8375, 0.6675, 0.5999], ["Ga", 0.8386, 0.1714, 0.5995], ["N", 0.1707, 0.6685, 0.5843], ["N", 0.3339, 0.0007, 0.5855], ["N", 0.1686, 0.1667, 0.5846], ["N", 0.3381, 0.5034, 0.5844], ["N", 0.5049, 0.8388, 0.5844], ["N", 0.503, 0.3364, 0.5852], ["N", 0.669, 0.669, 0.5862], ["N", 0.8375, 0.0041, 0.5845], ["N", 0.6706, 0.1708, 0.5861], ["N", 0.8353, 0.5014, 0.5847], ["N", 0.0022, 0.8336, 0.5854], ["N", 0.002, 0.3364, 0.5842], ["Ga", 0.1672, 0.6673, 0.5432], ["Ga", 0.3329, 0.9998, 0.5438], ["Ga", 0.1673, 0.1664, 0.543], ["Ga", 0.3346, 0.501, 0.543], ["Ga", 0.5006, 0.8344, 0.5431], ["Ga", 0.5005, 0.3336, 0.5437], ["Ga", 0.6671, 0.6666, 0.5438], ["Ga", 0.8341, 0.001, 0.5431], ["Ga", 0.6673, 0.1676, 0.5439], ["Ga", 0.833, 0.4998, 0.5434], ["Ga", 0.0004, 0.8328, 0.5436], ["Ga", 0.9997, 0.3336, 0.5429], ["N", 0.0, 0.5, 0.5296], ["N", 0.1667, 0.8333, 0.5296], ["N", 0.0, 0.0, 0.5296], ["N", 0.1667, 0.3333, 0.5296], ["N", 0.3333, 0.6667, 0.5296], ["N", 0.3333, 0.1667, 0.5296], ["N", 0.5, 0.5, 0.5296], ["N", 0.6667, 0.8333, 0.5296], ["N", 0.5, 0.0, 0.5296], ["N", 0.6667, 0.3333, 0.5296], ["N", 0.8333, 0.6667, 0.5296], ["N", 0.8333, 0.1667, 0.5296], ["Ga", 0.0, 0.5, 0.4878], ["Ga", 0.1667, 0.8333, 0.4878], ["Ga", 0.0, 0.0, 0.4878], ["Ga", 0.1667, 0.3333, 0.4878], ["Ga", 0.3333, 0.6667, 0.4878], ["Ga", 0.3333, 0.1667, 0.4878], ["Ga", 0.5, 0.5, 0.4878], ["Ga", 0.6667, 0.8333, 0.4878], ["Ga", 0.5, 0.0, 0.4878], ["Ga", 0.6667, 0.3333, 0.4878], ["Ga", 0.8333, 0.6667, 0.4878], ["Ga", 0.8333, 0.1667, 0.4878], ["N", 0.1667, 0.6667, 0.4742], ["N", 0.3333, 1.0, 0.4742], ["N", 0.1667, 0.1667, 0.4742], ["N", 0.3333, 0.5, 0.4742], ["N", 0.5, 0.8333, 0.4742], ["N", 0.5, 0.3333, 0.4742], ["N", 0.6667, 0.6667, 0.4742], ["N", 0.8333, 1.0, 0.4742], ["N", 0.6667, 0.1667, 0.4742], ["N", 0.8333, 0.5, 0.4742], ["N", 0.0, 0.8333, 0.4742], ["N", 1.0, 0.3333, 0.4742], ["Ga", 0.1667, 0.6667, 0.4324], ["Ga", 0.3333, 1.0, 0.4324], ["Ga", 0.1667, 0.1667, 0.4324], ["Ga", 0.3333, 0.5, 0.4324], ["Ga", 0.5, 0.8333, 0.4324], ["Ga", 0.5, 0.3333, 0.4324], ["Ga", 0.6667, 0.6667, 0.4324], ["Ga", 0.8333, 1.0, 0.4324], ["Ga", 0.6667, 0.1667, 0.4324], ["Ga", 0.8333, 0.5, 0.4324], ["Ga", 0.0, 0.8333, 0.4324], ["Ga", 1.0, 0.3333, 0.4324], ["N", 0.0, 0.5, 0.4188], ["N", 0.1667, 0.8333, 0.4188], ["N", 0.0, 0.0, 0.4188], ["N", 0.1667, 0.3333, 0.4188], ["N", 0.3333, 0.6667, 0.4188], ["N", 0.3333, 0.1667, 0.4188], ["N", 0.5, 0.5, 0.4188], ["N", 0.6667, 0.8333, 0.4188], ["N", 0.5, 0.0, 0.4188], ["N", 0.6667, 0.3333, 0.4188], ["N", 0.8333, 0.6667, 0.4188], ["N", 0.8333, 0.1667, 0.4188], ["Ga", 0.0, 0.5, 0.377], ["Ga", 0.1667, 0.8333, 0.377], ["Ga", 0.0, 0.0, 0.377], ["Ga", 0.1667, 0.3333, 0.377], ["Ga", 0.3333, 0.6667, 0.377], ["Ga", 0.3333, 0.1667, 0.377], ["Ga", 0.5, 0.5, 0.377], ["Ga", 0.6667, 0.8333, 0.377], ["Ga", 0.5, 0.0, 0.377], ["Ga", 0.6667, 0.3333, 0.377], ["Ga", 0.8333, 0.6667, 0.377], ["Ga", 0.8333, 0.1667, 0.377], ["N", 0.1667, 0.6667, 0.3633], ["N", 0.3333, 1.0, 0.3633], ["N", 0.1667, 0.1667, 0.3633], ["N", 0.3333, 0.5, 0.3633], ["N", 0.5, 0.8333, 0.3633], ["N", 0.5, 0.3333, 0.3633], ["N", 0.6667, 0.6667, 0.3633], ["N", 0.8333, 1.0, 0.3633], ["N", 0.6667, 0.1667, 0.3633], ["N", 0.8333, 0.5, 0.3633], ["N", 0.0, 0.8333, 0.3633], ["N", 1.0, 0.3333, 0.3633], ["H", 0.3333, 1.0, 0.3416], ["H", 0.1667, 0.1667, 0.3416], ["H", 0.3333, 0.5, 0.3416], ["H", 0.5, 0.8333, 0.3416], ["H", 0.6667, 0.6667, 0.3416], ["H", 0.6667, 0.1667, 0.3416], ["H", 0.8333, 0.5, 0.3416], ["H", 0.0, 0.8333, 0.3416], ["H", 1.0, 0.3333, 0.3416], ["Ga", 0.9972, 0.4974, 0.9998], ["Ga", 0.1641, 0.8297, 0.9987], ["Ga", 0.997, 0.9963, 0.0004], ["Ga", 0.1643, 0.3327, 0.0018], ["Ga", 0.3312, 0.6636, 0.001], ["Ga", 0.3296, 0.1656, 0.0], ["Ga", 0.4977, 0.4964, 0.0001], ["Ga", 0.6639, 0.8324, 0.0009], ["Ga", 0.4954, 0.9947, 0.0003], ["Ga", 0.6653, 0.3313, 0.9996], ["Ga", 0.829, 0.6633, 0.9984], ["Ga", 0.8293, 0.1646, 0.0007], ["N", 0.1622, 0.6645, 0.0136], ["N", 0.3295, 0.998, 0.0129], ["N", 0.1627, 0.164, 0.014], ["N", 0.3332, 0.498, 0.0143], ["N", 0.4977, 0.831, 0.0148], ["N", 0.4974, 0.3298, 0.0136], ["N", 0.6637, 0.664, 0.0132], ["N", 0.8335, 0.0004, 0.0141], ["N", 0.6616, 0.1634, 0.0138], ["N", 0.8319, 0.5004, 0.0135], ["N", 0.9971, 0.828, 0.0129], ["N", 0.9968, 0.3307, 0.0138], ["Ga", 0.1657, 0.6666, 0.0551], ["Ga", 0.3328, 0.9997, 0.055], ["Ga", 0.1661, 0.1662, 0.0555], ["Ga", 0.334, 0.5002, 0.0557], ["Ga", 0.4999, 0.8333, 0.0557], ["Ga", 0.4999, 0.3328, 0.0552], ["Ga", 0.6666, 0.6662, 0.0551], ["Ga", 0.8338, 0.0005, 0.0555], ["Ga", 0.6657, 0.1664, 0.0553], ["Ga", 0.8334, 0.5007, 0.055], ["Ga", 0.9996, 0.8319, 0.0548], ["Ga", 0.9994, 0.3331, 0.0555], ["N", 0.0, 0.5, 0.0691], ["N", 0.1667, 0.8333, 0.0691], ["N", 0.0, 0.0, 0.0691], ["N", 0.1667, 0.3333, 0.0691], ["N", 0.3333, 0.6667, 0.0691], ["N", 0.3333, 0.1667, 0.0691], ["N", 0.5, 0.5, 0.0691], ["N", 0.6667, 0.8333, 0.0691], ["N", 0.5, 0.0, 0.0691], ["N", 0.6667, 0.3333, 0.0691], ["N", 0.8333, 0.6667, 0.0691], ["N", 0.8333, 0.1667, 0.0691], ["Ga", 0.0, 0.5, 0.1108], ["Ga", 0.1667, 0.8333, 0.1108], ["Ga", 0.0, 0.0, 0.1108], ["Ga", 0.1667, 0.3333, 0.1108], ["Ga", 0.3333, 0.6667, 0.1108], ["Ga", 0.3333, 0.1667, 0.1108], ["Ga", 0.5, 0.5, 0.1108], ["Ga", 0.6667, 0.8333, 0.1108], ["Ga", 0.5, 0.0, 0.1108], ["Ga", 0.6667, 0.3333, 0.1108], ["Ga", 0.8333, 0.6667, 0.1108], ["Ga", 0.8333, 0.1667, 0.1108], ["N", 0.1667, 0.6667, 0.1245], ["N", 0.3333, 1.0, 0.1245], ["N", 0.1667, 0.1667, 0.1245], ["N", 0.3333, 0.5, 0.1245], ["N", 0.5, 0.8333, 0.1245], ["N", 0.5, 0.3333, 0.1245], ["N", 0.6667, 0.6667, 0.1245], ["N", 0.8333, 1.0, 0.1245], ["N", 0.6667, 0.1667, 0.1245], ["N", 0.8333, 0.5, 0.1245], ["N", 0.0, 0.8333, 0.1245], ["N", 1.0, 0.3333, 0.1245], ["Ga", 0.1667, 0.6667, 0.1662], ["Ga", 0.3333, 1.0, 0.1662], ["Ga", 0.1667, 0.1667, 0.1662], ["Ga", 0.3333, 0.5, 0.1662], ["Ga", 0.5, 0.8333, 0.1662], ["Ga", 0.5, 0.3333, 0.1662], ["Ga", 0.6667, 0.6667, 0.1662], ["Ga", 0.8333, 1.0, 0.1662], ["Ga", 0.6667, 0.1667, 0.1662], ["Ga", 0.8333, 0.5, 0.1662], ["Ga", 0.0, 0.8333, 0.1662], ["Ga", 1.0, 0.3333, 0.1662], ["N", 0.0, 0.5, 0.1799], ["N", 0.1667, 0.8333, 0.1799], ["N", 0.0, 0.0, 0.1799], ["N", 0.1667, 0.3333, 0.1799], ["N", 0.3333, 0.6667, 0.1799], ["N", 0.3333, 0.1667, 0.1799], ["N", 0.5, 0.5, 0.1799], ["N", 0.6667, 0.8333, 0.1799], ["N", 0.5, 0.0, 0.1799], ["N", 0.6667, 0.3333, 0.1799], ["N", 0.8333, 0.6667, 0.1799], ["N", 0.8333, 0.1667, 0.1799], ["Ga", 0.0, 0.5, 0.2217], ["Ga", 0.1667, 0.8333, 0.2217], ["Ga", 0.0, 0.0, 0.2217], ["Ga", 0.1667, 0.3333, 0.2217], ["Ga", 0.3333, 0.6667, 0.2217], ["Ga", 0.3333, 0.1667, 0.2217], ["Ga", 0.5, 0.5, 0.2217], ["Ga", 0.6667, 0.8333, 0.2217], ["Ga", 0.5, 0.0, 0.2217], ["Ga", 0.6667, 0.3333, 0.2217], ["Ga", 0.8333, 0.6667, 0.2217], ["Ga", 0.8333, 0.1667, 0.2217], ["N", 0.1667, 0.6667, 0.2353], ["N", 0.3333, 1.0, 0.2353], ["N", 0.1667, 0.1667, 0.2353], ["N", 0.3333, 0.5, 0.2353], ["N", 0.5, 0.8333, 0.2353], ["N", 0.5, 0.3333, 0.2353], ["N", 0.6667, 0.6667, 0.2353], ["N", 0.8333, 1.0, 0.2353], ["N", 0.6667, 0.1667, 0.2353], ["N", 0.8333, 0.5, 0.2353], ["N", 0.0, 0.8333, 0.2353], ["N", 1.0, 0.3333, 0.2353], ["H", 0.3333, 1.0, 0.2571], ["H", 0.1667, 0.1667, 0.2571], ["H", 0.3333, 0.5, 0.2571], ["H", 0.5, 0.8333, 0.2571], ["H", 0.6667, 0.6667, 0.2571], ["H", 0.6667, 0.1667, 0.2571], ["H", 0.8333, 0.5, 0.2571], ["H", 0.0, 0.8333, 0.2571], ["H", 1.0, 0.3333, 0.2571], ["N", 0.6901, 0.3591, 0.9601], ["Nb", 0.3151, 0.6372, 0.7115], ["Nb", 0.1066, 0.9, 0.7293], ["O", 0.1863, 0.3469, 0.9623], ["Nb", 0.1267, 0.2426, 0.7151], ["O", 0.1795, 0.6449, 0.6838], ["Hf", 0.1613, 0.005, 0.9348], ["N", 0.4312, 0.8249, 0.7012], ["O", 0.7811, 0.7991, 0.8251], ["O", 0.249, 0.6361, 0.803], ["N", 0.3432, 0.4627, 0.9036], ["O", 0.7901, 0.0975, 0.7406], ["O", 0.99, 0.9316, 0.9082], ["Hf", 0.9877, 0.6335, 0.6692], ["Nb", 0.3077, 0.7851, 0.9371], ["O", 0.6533, 0.1675, 0.9167], ["N", 0.6575, 0.3478, 0.6412], ["N", 0.1365, 0.2745, 0.8617], ["Hf", 0.816, 0.8315, 0.9339], ["N", 0.5333, 0.916, 0.811], ["O", 0.4914, 0.8339, 0.9153], ["Nb", 0.4506, 0.4239, 0.7237], ["N", 0.0185, 0.0226, 0.7362], ["Hf", 0.4979, 0.6854, 0.8925], ["N", 0.4942, 0.6397, 0.7971], ["N", 0.3331, 0.1742, 0.6403], ["O", 0.929, 0.4291, 0.6878], ["O", 0.7895, 0.5624, 0.6938], ["O", 0.6998, 0.8755, 0.6368], ["Nb", 0.6566, 0.9956, 0.9405], ["O", 0.7751, 0.6062, 0.7858], ["O", 0.3879, 0.1817, 0.8669], ["Nb", 0.4901, 0.1499, 0.8966], ["O", 0.7563, 0.9181, 0.7762], ["N", 0.1749, 0.1545, 0.6861], ["O", 0.4872, 0.359, 0.6878], ["O", 0.9508, 0.2053, 0.6931], ["O", 0.9962, 0.992, 0.6389], ["O", 0.832, 0.4127, 0.7439], ["Hf", 0.982, 0.2843, 0.8315], ["O", 0.3321, 0.6003, 0.8587], ["N", 0.8335, 0.644, 0.6401], ["Hf", 0.1705, 0.9951, 0.6604], ["O", 0.3366, 0.0018, 0.9137], ["O", 0.5733, 0.1301, 0.7559], ["O", 0.0506, 0.831, 0.6904], ["O", 0.9807, 0.4668, 0.9611], ["O", 0.797, 0.1623, 0.9613], ["O", 0.3408, 0.0045, 0.6837], ["Nb", 0.855, 0.3481, 0.934], ["O", 0.6541, 0.6727, 0.9111], ["Nb", 0.4226, 0.7642, 0.7865], ["Nb", 0.1127, 0.4583, 0.7768], ["Nb", 0.6741, 0.5101, 0.6593], ["N", 0.8679, 0.1783, 0.6401], ["Nb", 0.3069, 0.2977, 0.8765], ["O", 0.206, 0.6545, 0.9072], ["O", 0.4889, 0.4677, 0.9601], ["N", 0.3149, 0.6715, 0.962], ["O", 0.9559, 0.4009, 0.7966], ["O", 0.8022, 0.6649, 0.9582], ["O", 0.5051, 0.3203, 0.9131], ["O", 0.9964, 0.9699, 0.9613], ["Hf", 0.5142, 0.1695, 0.6636], ["O", 0.4273, 0.4297, 0.8438], ["O", 0.2865, 0.2965, 0.742], ["N", 0.1822, 0.3455, 0.6362], ["Nb", 0.8444, 0.0093, 0.6573], ["Hf", 0.8216, 0.2741, 0.7175], ["Nb", 0.3053, 0.3291, 0.6602], ["Hf", 0.9847, 0.1307, 0.8949], ["Nb", 0.4752, 0.0084, 0.7242], ["O", 0.47, 0.6019, 0.7211], ["O", 0.0176, 0.4383, 0.8551], ["Hf", 0.811, 0.5787, 0.7451], ["O", 0.7894, 0.9902, 0.9129], ["N", 0.6857, 0.8682, 0.9616], ["Hf", 0.3374, 0.8226, 0.6602], ["O", 0.3011, 0.1684, 0.9606], ["O", 0.007, 0.5046, 0.6369], ["O", 0.3018, 0.9789, 0.7388], ["N", 0.6168, 0.1573, 0.6995], ["O", 0.5918, 0.445, 0.7451], ["N", 0.1741, 0.3699, 0.8039], ["N", 0.9876, 0.3041, 0.9112], ["Nb", 0.8238, 0.9345, 0.7346], ["O", 0.3637, 0.6983, 0.6359], ["O", 0.5091, 0.881, 0.7536], ["Nb", 0.6584, 0.0023, 0.8462], ["Nb", 0.3182, 0.3477, 0.9394], ["O", 0.8605, 0.1066, 0.8593], ["Hf", 0.674, 0.0556, 0.7783], ["Nb", 0.6815, 0.4795, 0.9344], ["O", 0.757, 0.744, 0.7421], ["Nb", 0.7109, 0.731, 0.7924], ["O", 0.182, 0.847, 0.958], ["O", 0.4879, 0.9699, 0.9606], ["O", 0.6049, 0.8303, 0.8627], ["O", 0.5666, 0.0764, 0.8651], ["O", 0.7858, 0.928, 0.694], ["O", 0.4961, 0.49, 0.6402], ["Hf", 0.0249, 0.3589, 0.6606], ["O", 0.4942, 0.01, 0.6386], ["N", 0.0199, 0.7392, 0.7475], ["N", 0.2429, 0.4197, 0.6932], ["N", 0.1598, 0.8168, 0.6409], ["Hf", 0.1436, 0.4714, 0.8879], ["N", 0.202, 0.1855, 0.9109], ["O", 0.0506, 0.3425, 0.7432], ["Nb", 0.3428, 0.5125, 0.8246], ["N", 0.8178, 0.4726, 0.9123], ["O", 0.778, 0.1477, 0.8142], ["O", 0.2552, 0.6295, 0.7491]]}, "definitions": "The barrier for holes is the channel's valence edge less the insulator's, and that for electrons is the insulator's conduction edge less the channel's. By our own rule, the glass's valence edge passes over one filled level for every 20 anions, which in oxides usually puts it 0.2 to 0.7 eV under the highest, and with nitrogen can put it further. Its conduction edge passes over up to as many empty levels that are spread over fewer than ten atoms.", "run_times": ["r²SCAN and HSE06 on the channel's crystal (4 atoms): 11 s on 16 vCPUs (Intel Xeon).", "melt, quench and vibrations of the glass with PET-MAD, 6 runs (105 atoms): 1,470 to 2,579 s each on 4 vCPUs (AMD EPYC).", "r²SCAN relaxation of the glass in the DFT code, 6 runs (105 atoms): 339 to 1,140 s each on 16 vCPUs (AMD EPYC, Intel Xeon).", "levels of the glass in the DFT code, once with HSE06 and twice with dielectric-dependent PBE0, 6 runs (105 atoms): 449 to 666 s each on 16 vCPUs (AMD EPYC, Intel Xeon).", "melt and quench of the insulator on the channel with PET-MAD, 10 runs (281 atoms): 841 to 1,928 s each on 16 vCPUs (AMD EPYC, Intel Xeon).", "r²SCAN relaxation of the stack in the DFT code, 10 runs (371 atoms): 485 to 1,238 s each on 16 vCPUs (AMD EPYC, Intel Xeon)."]}